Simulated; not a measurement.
{"formula": "MgNiRhO4", "space_group": "Imma", "property": "magnetic ordering temperature, exchange couplings and magnons", "method": {"name": "r²SCAN linear response, with a classical Monte Carlo", "program": "The DFT code and UppASD 6.0.2"}, "notes": ["The spins are turned slightly, with all the electrons free to relax, and the energy is mapped on E = −Σ J e·e over pairs of unit vectors, so a positive J favours parallel spins.", "The response leaves out the U with which the crystal was relaxed.", "The Curie–Weiss temperature is much rougher than an ordering temperature, and can have the wrong sign where couplings compete.", "A coupling's neighbours are the number of such pairs that an atom of its first site has, on average.", "The remaining notes are on the crystal's structure and ground state.", "r²SCAN+U can choose the wrong magnetic order, or give one to a crystal that really has none."], "caution": "Some of these results are doubtful; see the notes after them.", "structure": {"cell": {"a": 5.875, "b": 6.025, "c": 8.495}, "sites": [["Mg", "4e", 0, 0.25, 0.6358], ["Ni", "4c", 0.25, 0.25, 0.25], ["Rh", "4a", 0, 0, 0], ["O", "8h", 0, 0.0217, 0.2328], ["O", "8i", 0.2294, 0.25, 0.0028]], "relaxed_in": "r²SCAN+U (U = 2.4 eV on Ni)", "starting_structure": "a calculated one from the Alexandria database"}, "values": {"curie_temperature_K": 184, "mean_field_temperature_K": 253, "curie_weiss_temperature_K": -68, "model_keeps_the_order": true, "magnon_bandwidth_meV": 348, "spin_wave_stiffness_meV_Å2": 561, "exchange_stiffness_pJ_per_m": 3.0, "mean_spins_with_what_they_induce_μB": {"Ni": 1.55, "Rh": 0.55}, "chief_couplings": [{"pair": "Ni–Ni", "distance_Å": 2.94, "neighbours": 2, "spins": "parallel", "J_meV": 1.1}, {"pair": "Ni–Ni", "distance_Å": 5.21, "neighbours": 4, "spins": "parallel", "J_meV": -1.3}, {"pair": "Ni–Ni", "distance_Å": 5.87, "neighbours": 2, "spins": "parallel", "J_meV": 3.5}, {"pair": "Ni–Ni", "distance_Å": 5.98, "neighbours": 4, "spins": "parallel", "J_meV": 1.0}, {"pair": "Ni–Ni", "distance_Å": 5.98, "neighbours": 4, "spins": "parallel", "J_meV": 0.3}, {"pair": "Ni–Rh", "distance_Å": 2.99, "neighbours": 4, "spins": "opposed", "J_meV": -10.7}, {"pair": "Rh–Rh", "distance_Å": 3.01, "neighbours": 2, "spins": "parallel", "J_meV": 10.9}, {"pair": "Rh–Rh", "distance_Å": 5.16, "neighbours": 4, "spins": "parallel", "J_meV": 1.1}, {"pair": "Rh–Rh", "distance_Å": 6.02, "neighbours": 2, "spins": "parallel", "J_meV": 1.3}]}, "ground_state": {"method": "r²SCAN+U", "program": "dft", "energy_above_hull_meV_per_atom": 50, "magnetic_order": "ferrimagnetic"}, "notes_on_the_results": {"notes": ["An oxide or a halide without a gap is often a false metal, whose couplings can be far from the real crystal's.", "In this calculation it is a metal.", "All of one atom's couplings add up to: Ni +55.0, Rh +74.1 meV. In such a sum each counts as positive where it favours this order. The model fades them out between 12 and 24 Å, and each sum is of the faded ones, though the chief couplings are given whole. In the model, parallel spins lie 46 meV per spin above this order, with the structure held.", "In the model this order is stable against every small turn, so no spiral, canting or other order lies lower.", "Pairs with the small moments of Rh carry 85% of the couplings. Such moments change their size as they turn, which the model leaves out, so the temperatures are rough. In a ferrimagnet the Curie–Weiss temperature describes only the susceptibility far above the transition, and says little about the transition itself.", "The magnons are from linear spin-wave theory without anisotropy. Their stiffness is the geometric mean of three principal values that run from 520 to 640 meV Å². The higher magnons would be broadened by the electrons' spin flips.", "The response is on a k-mesh of 600 points, with a smearing of 0.1 eV.", "A metal's distant couplings converge slowly. In our test on 142 metals of up to 16 atoms, by the force theorem, a k-mesh 1.5 times as fine, with the couplings faded out by 36 Å, changed the mean-field temperature by a median 1%. It changed those stiffnesses and magnon speeds that we would give as values by a median 3%, and one in ten by over 14%, and it reversed the order's stability against small turns in 9 of the metals.", "The remaining notes are on the crystal's structure and ground state.", "The crystal comes out as a metal with its U, which suits insulators: a U favours moments, and an order of charges or orbitals that would open a gap can be missed.", "The ground state leaves out spin–orbit coupling, which is strong on Rh, and can change or remove the moments, and with them the order and any gap."]}, "run_times": {"this_property": ["r²SCAN single point (14 atoms, 5×5×5 k-mesh, spin-polarised, light settings): 19 s on 4 vCPUs (AMD EPYC).", "r²SCAN single point with exchange couplings (14 atoms, 600 k-points, spin-polarised): 12 min on 8 vCPUs (Intel Xeon).", "UppASD, classical Heisenberg Monte Carlo temperature scan with the model's ground state and spin waves (4 spins and 3,068 couplings per cell, supercells of some thousands of spins): 5.9 min on 2 vCPUs (AMD EPYC).", "Together these used 1.9 vCPU-hours."]}}